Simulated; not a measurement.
{"series": "Ru(C6H6)(chd)* + O* → Ru(cyclo[CCHCHCHCHCH])(chd)* + OH* (chd is 1,3-cyclohexadiene, C6H8) (C6H6 is benzene, C6H6), on the clean faces of conductors", "what_changes": "the face", "about": "These values are gathered from the members' own records, and the series may have further members that aren't given here. A pair of members is compared in the methods that have both. The methods disagree on it if two put it in opposite orders, each by more than any stated margin, and it's otherwise too close to tell if one is within that margin. Signs are counted likewise. A percentage is null where the mean size is within the margin. Agreement between methods doesn't show that they're right.", "quantities": [{"quantity": "the reaction's energy, in eV", "methods_and_checks": ["Plane-wave PAW DFT. rev-vdW-DF2 made the structures and vibrations, from starts that learned potentials proposed, and r²SCAN+rVV10, optB88-vdW and RPBE are single points on those structures. optB88-vdW is close kin to rev-vdW-DF2, so their agreement shows little, and RPBE has no dispersion, so it binds large fragments too weakly. A star marks what is adsorbed. Each fragment is alone in its cell on a clean face, where a film that grows is crowded and rough. Energies are electronic, with no zero-point energy unless they say so. Against 9 binding energies of H, O and small molecules on Ru, Rh and Ir, derived from measurements, the mean absolute error was 0.33 eV (29% of the mean size) in rev-vdW-DF2, 0.49 (43%) in r²SCAN+rVV10, 0.33 (29%) in optB88-vdW and 0.29 (25%) in RPBE. In rev-vdW-DF2, all of them were too strong. RPBE's error is mostly that of NH₃ and two alkanes, which it binds too weakly or not at all. In rev-vdW-DF2, 7 differences between them of over 0.2 eV (0.61 on average) were 25% off, and 100% had the right sign. So rev-vdW-DF2 missed our pass mark (0.2 eV and 25%, with differences under 50% off and 85% right in sign). Trends between faces are barely tested. No measured case had a halogen, a precursor or a large ligand, or was on Mo or a compound. In all 26 whole reactions that were checked against tabulated enthalpies (of metal halides, carbonyls and RuO₄), all four methods put the way from the gaseous precursor to the film too far uphill, by a mean 1.6 to 1.9 eV a molecule (47% to 57% of the mean size). Their spread doesn't show this error, and how it's shared among the steps is unknown."], "members": [{"member": "Ru(0001)", "note": "Ru(C6H6)(chd)* is taken as it lands from the gas, with no full bond from its Ru to the slab. A form with one may be much lower, and may be the one in which it lands on another face. Ru(cyclo[CCHCHCHCHCH])(chd)* has a ring that lies on the slab, and holds its Ru by only one carbon, so it's well on the way to splitting.", "rev-vdW-DF2": -1.75, "r²SCAN+rVV10": -1.77, "optB88-vdW": -1.73, "RPBE": -1.08}, {"member": "Ru(10-11)", "note": "Ru(C6H6)(chd)* is taken as it lands from the gas, with no full bond from its Ru to the slab. A form with one may be much lower, and may be the one in which it lands on another face. Ru(cyclo[CCHCHCHCHCH])(chd)* has a ring that lies on the slab, and holds its Ru by only one carbon, so it's well on the way to splitting.", "rev-vdW-DF2": -2.57, "r²SCAN+rVV10": -2.83, "optB88-vdW": -2.47, "RPBE": -1.52}, {"member": "Ru(10-15)", "note": "Ru(C6H6)(chd)* has a ring that lies on the slab, and holds its Ru by only one carbon, so it's well on the way to splitting. Ru(cyclo[CCHCHCHCHCH])(chd)* has a ring that lies on the slab, and holds its Ru by only one carbon, so it's well on the way to splitting.", "rev-vdW-DF2": -1.55, "r²SCAN+rVV10": -1.62, "optB88-vdW": -1.58, "RPBE": -1.57}], "agreement": {"margin": 0.05, "all methods but RPBE": {"on_each_member's_sign": {"agree": 3, "disagree": 0}, "on_each_pair's_order": {"agree": 3, "disagree": 0}}, "all methods": {"on_each_member's_sign": {"agree": 3, "disagree": 0}, "on_each_pair's_order": {"agree": 1, "disagree": 1, "too_close_to_tell": 1}}, "r²SCAN+rVV10 against rev-vdW-DF2": {"on_each_member's_sign": {"agree": 3, "disagree": 0}, "on_each_pair's_order": {"agree": 3, "disagree": 0}, "mean_difference": -0.117, "mean_absolute_difference_as_percent_of_the_mean_size": 6.0, "mean_absolute_difference_in_changes_between_members_as_percent_of_their_mean_size": 23.5}, "optB88-vdW against rev-vdW-DF2": {"on_each_member's_sign": {"agree": 3, "disagree": 0}, "on_each_pair's_order": {"agree": 3, "disagree": 0}, "mean_difference": 0.03, "mean_absolute_difference_as_percent_of_the_mean_size": 2.6, "mean_absolute_difference_in_changes_between_members_as_percent_of_their_mean_size": 12.7}, "RPBE against rev-vdW-DF2": {"on_each_member's_sign": {"agree": 3, "disagree": 0}, "on_each_pair's_order": {"agree": 1, "disagree": 1, "too_close_to_tell": 1}, "mean_difference": 0.567, "mean_absolute_difference_as_percent_of_the_mean_size": 29.6, "mean_absolute_difference_in_changes_between_members_as_percent_of_their_mean_size": 104.9}}}, {"quantity": "the barrier, as the rise from the reactants to the highest of them, the top and the products, in eV", "methods_and_checks": ["Plane-wave PAW DFT. rev-vdW-DF2 made the structures and vibrations, from starts that learned potentials proposed, and r²SCAN+rVV10, optB88-vdW and RPBE are single points on those structures. optB88-vdW is close kin to rev-vdW-DF2, so their agreement shows little, and RPBE has no dispersion, so it binds large fragments too weakly. A star marks what is adsorbed. Each fragment is alone in its cell on a clean face, where a film that grows is crowded and rough. Energies are electronic, with no zero-point energy unless they say so. Against 15 barriers of small molecules on Ru, Rh, Ir and NiAl, derived from measurements (three are those of functionals that match molecular beams, one of them RPBE), the mean absolute error was 0.41 eV (46% of the mean size) in rev-vdW-DF2, 0.50 (55%) in r²SCAN+rVV10, 0.35 (39%) in optB88-vdW and 0.16 (18%) in RPBE. On average rev-vdW-DF2 put the 7 from the gas 0.56 eV (77%) too low, the 5 splittings on the surface 0.29 eV (31%) too low and the 3 recombinations 0.28 eV (22%) too high. In rev-vdW-DF2, 29 differences between them of over 0.2 eV (0.87 on average) were 58% off, and 86% had the right sign. So rev-vdW-DF2 missed our pass mark (0.2 eV and 25%, with differences under 50% off and 85% right in sign). RPBE met it. Trends between faces are barely tested. No measured case had a halogen, a precursor or a large ligand, or was on Mo or a silicide. In all 26 whole reactions that were checked against tabulated enthalpies (of metal halides, carbonyls and RuO₄), all four methods put the way from the gaseous precursor to the film too far uphill, by a mean 1.6 to 1.9 eV a molecule (47% to 57% of the mean size). Their spread doesn't show this error, and how it's shared among the steps is unknown."], "members": [{"member": "Ru(0001)", "note": "Ru(C6H6)(chd)* is taken as it lands from the gas, with no full bond from its Ru to the slab. A form with one may be much lower, and may be the one in which it lands on another face. Ru(cyclo[CCHCHCHCHCH])(chd)* has a ring that lies on the slab, and holds its Ru by only one carbon, so it's well on the way to splitting.", "rev-vdW-DF2": 1.47, "r²SCAN+rVV10": 1.58, "optB88-vdW": 1.52, "RPBE": 1.51}, {"member": "Ru(10-11)", "note": "Ru(C6H6)(chd)* is taken as it lands from the gas, with no full bond from its Ru to the slab. A form with one may be much lower, and may be the one in which it lands on another face. Ru(cyclo[CCHCHCHCHCH])(chd)* has a ring that lies on the slab, and holds its Ru by only one carbon, so it's well on the way to splitting.", "rev-vdW-DF2": 1.35, "r²SCAN+rVV10": 1.41, "optB88-vdW": 1.37, "RPBE": 1.46}, {"member": "Ru(10-15)", "note": "Ru(C6H6)(chd)* has a ring that lies on the slab, and holds its Ru by only one carbon, so it's well on the way to splitting. Ru(cyclo[CCHCHCHCHCH])(chd)* has a ring that lies on the slab, and holds its Ru by only one carbon, so it's well on the way to splitting.", "rev-vdW-DF2": 1.24, "r²SCAN+rVV10": 1.36, "optB88-vdW": 1.22, "RPBE": 1.36}], "agreement": {"margin": 0.05, "all methods but RPBE": {"on_each_member's_sign": {"agree": 3, "disagree": 0}, "on_each_pair's_order": {"agree": 2, "disagree": 0, "too_close_to_tell": 1}}, "all methods": {"on_each_member's_sign": {"agree": 3, "disagree": 0}, "on_each_pair's_order": {"agree": 1, "disagree": 0, "too_close_to_tell": 2}}, "r²SCAN+rVV10 against rev-vdW-DF2": {"on_each_member's_sign": {"agree": 3, "disagree": 0}, "on_each_pair's_order": {"agree": 2, "disagree": 0, "too_close_to_tell": 1}, "mean_difference": 0.0967, "mean_absolute_difference_as_percent_of_the_mean_size": 7.1, "mean_absolute_difference_in_changes_between_members_as_percent_of_their_mean_size": 26.1}, "optB88-vdW against rev-vdW-DF2": {"on_each_member's_sign": {"agree": 3, "disagree": 0}, "on_each_pair's_order": {"agree": 3, "disagree": 0}, "mean_difference": 0.0167, "mean_absolute_difference_as_percent_of_the_mean_size": 2.2, "mean_absolute_difference_in_changes_between_members_as_percent_of_their_mean_size": 30.4}, "RPBE against rev-vdW-DF2": {"on_each_member's_sign": {"agree": 3, "disagree": 0}, "on_each_pair's_order": {"agree": 2, "disagree": 0, "too_close_to_tell": 1}, "mean_difference": 0.09, "mean_absolute_difference_as_percent_of_the_mean_size": 6.7, "mean_absolute_difference_in_changes_between_members_as_percent_of_their_mean_size": 34.8}}}]}